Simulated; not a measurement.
{"material": "amorphous SiO₂/largely crystalline HfO₂ with an oxide layer of 75% Mg and 25% Zr", "family": "dipole layers between amorphous silica and largely crystalline hafnia", "design": {"dopant": "Zr", "codopant": "Mg", "share": 75}, "added_cations_1e14_per_cm2": {"Mg": 5.44, "Zr": 1.81}, "method": "Learned potentials made this structure. NEP89 quenched the two films, and PET-MAD relaxed them, and then, with every mass set to 25 u, melted the middle of the stack at 5000 K, held it at 3200 K for 4.5 ps, cooled it to 1400 K in 9 ps and then to 100 K, and relaxed it. r²SCAN at 500 eV (PAW, Γ point, dipole correction) then relaxed it for up to 12 steps, towards 0.12 eV/Å. Atoms tagged 0 stayed where the potentials put them, and those tagged 2 moved as one body. The undoped stacks' and crystalline oxides' values were calculated beforehand in the DFT code, with the same PAW files. A threshold shift is the vacuum step of a blank, which is the same stack with a layer of HfO₂, less this stack's.", "check_against_measurements": "This method missed its check: for six elements, differences between mean shifts were 0.32 V off, where 0.25 was allowed and predicting no change gives 0.44. That supports a large change's direction, and not its size. The other quantities are unchecked. No measured shift was compared for Zr.", "limits": "There is no silicon channel, gate metal or fixed charge, and the layer was put at the interface by hand. The potentials have no explicit long-range electrostatics. PET-MAD's energies favour large dipoles more than r²SCAN's do, so it probably exaggerates differences between layers. The slab's free faces can set its gap. The melt's height is fixed by an assumed volume for each oxide, which the added thickness mostly repeats.", "note": "This is one small glass. Its step scatters from glass to glass by 0.6 to 1.2 V, depending on the layer, so only the mean of many is a prediction. A state's shares are as the DFT code divides it among the atoms, and another division would give other shares.", "zero_of_the_shifts": "The blank only adds HfO₂ to HfO₂, which should shift nothing, yet its vacuum step lies 0.26 ± 0.05 V from that of the stack with no layer, for an unknown cause. So the zero of these shifts is unsure by about that much, and those from the blank were mostly more negative than the measured ones. This layer's mean shift is negative from the blank and positive from the stack with no layer, so the calculation doesn't show which way it moves a threshold.", "threshold_shift_of_all_cells_V": {"mean": -0.155, "standard_error": 0.074, "cells": 128, "mean_from_the_stack_with_no_layer": 0.11}, "r2SCAN": {"vacuum_step_hafnia_less_silica_eV": -2.057, "slab_gap_eV": 3.567, "highest_filled_state_shares": {"O": 0.95, "Si": 0.04, "Hf": 0.0, "Mg": 0.01, "Zr": 0.0}, "lowest_empty_state_shares": {"O": 0.39, "Si": 0.0, "Hf": 0.61, "Mg": 0.0, "Zr": 0.0}, "threshold_shift_V": 0.43, "largest_force_left_eV_per_angstrom": 0.11, "dopants": {"Mg": {"effective_coordination_number": 4.38, "oxygen_bond_angstrom": 2.04, "share_of_its_oxygens_on_Si": 0.44, "share_of_its_oxygens_on_Hf": 0.72}, "Zr": {"effective_coordination_number": 4.45, "oxygen_bond_angstrom": 2.027, "share_of_its_oxygens_on_Si": 0.7, "share_of_its_oxygens_on_Hf": 0.3}}, "Si_O_Si_bridges": 40, "oxygens_on_one_Si": 16, "O_O_bonds": 0}, "structure_from_the_learned_potentials": {"cell_angstrom": [10.5, 10.5, 29.0], "elements": "O O O Si O Si Si Si O O O O O O Si O Si Si O O O O O O Si O Si O O Si Si Si O Si O O O Si Si O O O O O O O O Si O O O Si O Si O O O O O O Si O Si O Si O Si O Si O Si O O O O O O O Hf O O O O O O Hf Hf Hf O Hf O Hf O O Hf O O O O O O O O O O Hf O O Hf O O O O Hf O Hf Hf O O O O Hf O Hf O O Hf O O O Hf Hf O O Hf Hf Hf Hf O Hf Hf O O Hf O O O O Mg O Mg O O Mg O O Zr O Mg Mg Mg Zr", "tags": "101000111111111001111000110001010101111100111011101011100000001001110000112112112122122211111222121211211222112211112222212112211111212222212221111111111111111111", "positions_angstrom": [[5.139, 7.833, 11.614], [4.009, 0.845, 6.038], [0.6, 0.259, 11.517], [4.506, 9.771, 6.153], [3.148, 3.468, 6.506], [2.521, 4.906, 7.102], [3.34, 4.941, 10.089], [9.063, 2.976, 9.572], [5.419, 10.396, 12.651], [7.423, 1.725, 15.57], [8.677, 3.835, 13.128], [9.397, 8.14, 10.382], [2.33, 5.836, 10.893], [6.153, 4.129, 15.334], [5.263, 1.566, 12.39], [4.399, 2.02, 8.398], [7.486, 9.611, 6.344], [3.785, 1.931, 9.909], [4.059, 1.88, 13.392], [2.867, 0.596, 10.232], [9.204, 7.2, 12.791], [7.993, 0.663, 6.203], [10.472, 0.589, 6.588], [8.596, 8.468, 5.93], [5.942, 9.262, 11.577], [7.315, 6.504, 10.952], [9.773, 7.464, 6.486], [3.448, 8.718, 5.442], [9.188, 4.302, 8.616], [1.978, 10.049, 11.102], [3.411, 1.947, 7.101], [0.602, 0.973, 14.604], [0.634, 7.739, 5.597], [10.302, 1.603, 11.852], [2.069, 1.305, 7.759], [2.761, 9.498, 12.405], [1.354, 7.28, 13.908], [7.166, 3.185, 16.205], [2.668, 7.231, 14.833], [7.821, 3.211, 10.591], [2.666, 6.396, 6.394], [0.243, 10.16, 8.983], [3.1, 8.75, 15.195], [3.064, 3.325, 10.29], [0.404, 2.047, 13.335], [9.349, 5.873, 6.413], [5.776, 9.849, 10.073], [8.36, 7.629, 11.512], [1.468, 8.58, 10.384], [8.902, 1.745, 8.482], [5.085, 1.813, 10.84], [9.834, 4.478, 7.127], [4.897, 5.328, 10.552], [7.936, 2.817, 12.195], [10.354, 2.626, 10.559], [1.863, 9.152, 7.282], [10.144, 7.732, 8.063], [6.03, 9.548, 5.572], [9.42, 3.087, 6.322], [0.948, 4.583, 7.276], [9.185, 1.55, 6.881], [3.348, 5.159, 8.459], [5.741, 6.685, 10.556], [7.209, 9.273, 7.907], [2.166, 7.961, 6.168], [6.503, 2.437, 12.86], [0.058, 8.59, 9.407], [8.728, 1.354, 12.119], [1.078, 0.036, 7.643], [4.611, 9.432, 7.751], [5.838, 8.989, 8.705], [5.655, 7.423, 9.094], [6.277, 2.862, 17.601], [0.466, 4.301, 19.971], [1.701, 4.355, 23.506], [3.652, 9.816, 18.407], [7.728, 9.081, 14.531], [4.14, 0.846, 23.556], [7.014, 10.258, 15.854], [9.076, 10.086, 19.174], [1.736, 2.609, 21.549], [5.224, 5.922, 17.886], [1.7, 0.855, 23.502], [6.953, 7.85, 23.506], [0.869, 2.937, 17.74], [5.578, 4.35, 22.032], [0.329, 4.352, 22.03], [8.246, 6.098, 23.13], [2.162, 0.978, 15.016], [9.654, 4.184, 18.17], [3.702, 2.204, 18.717], [1.607, 6.12, 19.46], [8.912, 2.25, 18.629], [4.143, 4.348, 23.556], [5.577, 0.848, 22.034], [9.39, 0.851, 23.558], [4.979, 0.596, 15.668], [1.738, 9.6, 21.548], [10.229, 1.602, 15.809], [9.393, 4.35, 23.556], [8.839, 9.978, 16.794], [0.836, 4.389, 15.148], [9.709, 2.603, 21.74], [1.005, 0.886, 19.641], [0.815, 9.62, 17.707], [8.244, 9.598, 23.132], [9.714, 9.603, 21.742], [4.461, 2.598, 21.743], [7.238, 9.487, 19.472], [2.944, 7.55, 19.072], [6.988, 6.101, 21.547], [9.712, 6.101, 21.737], [0.457, 7.897, 19.783], [1.906, 4.614, 16.618], [5.723, 7.954, 19.832], [9.676, 8.276, 17.904], [8.243, 2.6, 23.133], [4.462, 9.597, 21.74], [6.989, 9.595, 21.549], [6.952, 4.352, 23.503], [1.702, 7.849, 23.5], [7.105, 2.795, 19.501], [1.738, 6.097, 21.544], [10.095, 0.844, 17.751], [0.127, 9.996, 14.212], [4.463, 6.098, 21.74], [0.326, 0.854, 22.033], [6.183, 0.895, 19.801], [5.448, 7.714, 16.158], [5.7, 4.208, 19.958], [1.956, 9.449, 19.325], [1.992, 2.723, 19.426], [9.394, 7.848, 23.553], [8.589, 3.959, 16.414], [0.329, 7.849, 22.028], [5.581, 7.848, 22.033], [2.993, 6.097, 23.128], [2.992, 2.6, 23.131], [4.142, 7.847, 23.557], [4.726, 8.029, 18.012], [2.994, 9.597, 23.13], [6.986, 2.599, 21.55], [6.949, 0.849, 23.503], [4.951, 5.813, 15.792], [3.788, 3.978, 16.269], [8.13, 4.625, 19.275], [6.2, 9.724, 17.735], [7.49, 8.969, 11.829], [2.066, 7.304, 12.029], [2.763, 6.472, 16.325], [4.575, 4.032, 18.3], [9.668, 7.443, 16.151], [3.905, 6.387, 14.151], [4.644, 2.62, 15.116], [0.413, 5.798, 17.841], [8.043, 7.65, 18.82], [9.607, 8.31, 14.404], [2.759, 4.632, 18.802], [4.862, 0.801, 18.037], [9.774, 3.484, 14.621], [6.781, 6.091, 19.453], [3.583, 10.37, 14.26]]}, "structure_after_r2SCAN": {"cell_angstrom": [10.5, 10.5, 29.0], "elements": "O O O Si O Si Si Si O O O O O O Si O Si Si O O O O O O Si O Si O O Si Si Si O Si O O O Si Si O O O O O O O O Si O O O Si O Si O O O O O O Si O Si O Si O Si O Si O Si O O O O O O O Hf O O O O O O Hf Hf Hf O Hf O Hf O O Hf O O O O O O O O O O Hf O O Hf O O O O Hf O Hf Hf O O O O Hf O Hf O O Hf O O O Hf Hf O O Hf Hf Hf Hf O Hf Hf O O Hf O O O O Mg O Mg O O Mg O O Zr O Mg Mg Mg Zr", "tags": "101000111111111001111000110001010101111100111011101011100000001001110000112112112122122211111222121211211222112211112222212112211111212222212221111111111111111111", "positions_angstrom": [[5.163, 7.786, 11.615], [4.009, 0.845, 6.038], [0.629, 0.243, 11.502], [4.506, 9.771, 6.153], [3.148, 3.468, 6.506], [2.521, 4.906, 7.102], [3.36, 4.924, 10.084], [9.06, 2.973, 9.568], [5.428, 10.351, 12.644], [7.461, 1.666, 15.55], [8.666, 3.786, 13.145], [9.424, 8.134, 10.392], [2.377, 5.831, 10.902], [6.196, 4.081, 15.31], [5.268, 1.517, 12.376], [4.399, 2.02, 8.398], [7.486, 9.611, 6.344], [3.794, 1.92, 9.907], [4.055, 1.827, 13.367], [2.892, 0.574, 10.225], [9.203, 7.131, 12.769], [7.993, 0.663, 6.203], [10.472, 0.589, 6.588], [8.596, 8.468, 5.93], [5.956, 9.217, 11.572], [7.334, 6.474, 10.914], [9.773, 7.464, 6.486], [3.448, 8.718, 5.442], [9.188, 4.302, 8.616], [2.001, 10.026, 11.086], [3.411, 1.947, 7.101], [0.609, 0.913, 14.579], [0.634, 7.739, 5.597], [10.312, 1.577, 11.831], [2.069, 1.305, 7.759], [2.775, 9.453, 12.387], [1.353, 7.244, 13.905], [7.206, 3.13, 16.174], [2.672, 7.184, 14.822], [7.822, 3.188, 10.598], [2.666, 6.396, 6.394], [0.243, 10.16, 8.983], [3.104, 8.7, 15.195], [3.07, 3.311, 10.292], [0.401, 2.004, 13.327], [9.349, 5.873, 6.413], [5.779, 9.829, 10.083], [8.374, 7.593, 11.491], [1.487, 8.568, 10.357], [8.902, 1.745, 8.482], [5.098, 1.793, 10.832], [9.834, 4.478, 7.127], [4.928, 5.288, 10.522], [7.94, 2.775, 12.196], [10.353, 2.616, 10.556], [1.863, 9.152, 7.282], [10.144, 7.732, 8.063], [6.03, 9.548, 5.572], [9.42, 3.087, 6.322], [0.948, 4.583, 7.276], [9.185, 1.55, 6.881], [3.348, 5.159, 8.459], [5.755, 6.655, 10.534], [7.209, 9.273, 7.907], [2.166, 7.961, 6.168], [6.512, 2.371, 12.863], [0.069, 8.589, 9.4], [8.74, 1.317, 12.103], [1.078, 0.036, 7.643], [4.611, 9.432, 7.751], [5.838, 8.989, 8.705], [5.655, 7.423, 9.094], [6.319, 2.814, 17.572], [0.507, 4.24, 19.947], [1.759, 4.299, 23.479], [3.684, 9.756, 18.389], [7.758, 9.008, 14.516], [4.198, 0.79, 23.529], [7.056, 10.194, 15.827], [9.104, 10.013, 19.155], [1.794, 2.553, 21.522], [5.244, 5.864, 17.843], [1.758, 0.799, 23.476], [7.011, 7.794, 23.48], [0.907, 2.877, 17.719], [5.636, 4.294, 22.006], [0.387, 4.296, 22.004], [8.304, 6.042, 23.104], [2.172, 0.911, 14.988], [9.69, 4.12, 18.158], [3.739, 2.14, 18.693], [1.646, 6.058, 19.432], [8.946, 2.188, 18.624], [4.201, 4.292, 23.53], [5.635, 0.792, 22.007], [9.448, 0.795, 23.532], [5.008, 0.538, 15.644], [1.796, 9.544, 21.522], [10.258, 1.538, 15.802], [9.451, 4.294, 23.529], [8.866, 9.923, 16.779], [0.875, 4.329, 15.121], [9.767, 2.547, 21.714], [1.046, 0.827, 19.624], [0.845, 9.557, 17.69], [8.302, 9.542, 23.105], [9.772, 9.547, 21.716], [4.519, 2.542, 21.716], [7.263, 9.427, 19.446], [2.976, 7.488, 19.043], [7.046, 6.045, 21.52], [9.77, 6.045, 21.71], [0.5, 7.832, 19.764], [1.934, 4.544, 16.592], [5.755, 7.891, 19.808], [9.705, 8.211, 17.886], [8.301, 2.544, 23.106], [4.52, 9.541, 21.714], [7.047, 9.539, 21.523], [7.01, 4.296, 23.476], [1.76, 7.793, 23.473], [7.14, 2.734, 19.471], [1.797, 6.041, 21.517], [10.124, 0.778, 17.738], [0.121, 9.946, 14.174], [4.521, 6.042, 21.713], [0.385, 0.798, 22.006], [6.215, 0.836, 19.777], [5.461, 7.662, 16.123], [5.74, 4.154, 19.927], [1.992, 9.386, 19.298], [2.035, 2.664, 19.401], [9.452, 7.792, 23.526], [8.629, 3.895, 16.402], [0.388, 7.793, 22.001], [5.639, 7.792, 22.006], [3.052, 6.041, 23.102], [3.05, 2.544, 23.105], [4.2, 7.791, 23.53], [4.752, 7.966, 17.984], [3.052, 9.541, 23.104], [7.044, 2.543, 21.524], [7.008, 0.793, 23.476], [4.976, 5.764, 15.745], [3.822, 3.918, 16.235], [8.17, 4.562, 19.259], [6.235, 9.656, 17.705], [7.503, 8.927, 11.826], [2.059, 7.291, 12.021], [2.776, 6.412, 16.305], [4.616, 3.976, 18.263], [9.679, 7.381, 16.135], [3.906, 6.351, 14.125], [4.679, 2.569, 15.076], [0.445, 5.731, 17.822], [8.073, 7.585, 18.799], [9.635, 8.233, 14.378], [2.802, 4.571, 18.788], [4.884, 0.734, 17.992], [9.805, 3.428, 14.602], [6.81, 6.027, 19.418], [3.602, 10.31, 14.244]]}, "run_times": ["melt and quench of 2 cells with the learned potential PET-MAD, 64 runs (162 atoms): 2,016 to 4,498 s each on 4 vCPUs (AMD EPYC, Intel Xeon).", "r²SCAN relaxation, 128 runs (162 atoms): 100 to 1,011 s each on 16 vCPUs (AMD EPYC, Intel Xeon).", "HSE06 single point, 4 runs (162 atoms): 415 to 846 s each on 16 vCPUs (AMD EPYC, Intel Xeon)."]}